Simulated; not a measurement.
{"formula": "Ba3In2Al", "space_group": "P2_1/c", "property": "orbital make-up of the electronic states", "method": {"name": "r²SCAN, with Löwdin's projections of the states", "program": "our DFT code", "known_error": "In our tests on 61 crystals, our DFT code and VASP agreed within 0.05 eV on a centre and 1 point on a share nine times in ten, but another choice of orbitals often changes a share by 10 to 60% of itself, and typically moves a centre by 0.1 eV, or by 0.3 for an early metal's d and 0.7 for a metal's p."}, "notes": ["Our DFT code projects the states on free atoms' orbitals, made orthogonal by Löwdin's method, and our own script averages over energy, so counts and shares are approximate.", "A shell's centre is the mean energy of the middle 80% of its filled states, over all its element's atoms, and its marks are the means around their 10% and 90% points. Its count includes its share of the bonds, so a formally empty shell has one too.", "Energies are from the Fermi level, and states are counted down to −17 eV. A shell may have gaps between its marks, so its centre is a mean and needn't be a level. Weight in a distant band can pull a mark far out, and the centre too.", "Densities of states are of both spins, and are converged to about 5%, except beside narrow peaks and in dips. Those at the Fermi level are averaged over about 0.1 eV, so beside a steep edge they take in its tail.", "The rest of the states lies in shells that aren't named, such as most elements' outer s, or in no orbital, as between the atoms. Most metals' empty p shells aren't projected on, so their neighbours' counts and shares take in part of that weight.", "The empty d shell of Ba is projected on for the shares, and not for the counts.", "The d shell of Ba is wide enough to take in part of the neighbours' states, so its weight at the Fermi level can be too high.", "These states are calculated without spin–orbit coupling, which would split Ba 5p and In 5p."], "caution": "The crystal's structure or ground state is in some doubt; see the notes after the results.", "values": {"filled_shells": {"Ba 5p": {"electrons_per_atom": 6.0, "centre_eV": -14.34, "lower_mark_eV": -14.7, "upper_mark_eV": -14.1}, "In 5s": {"electrons_per_atom": 1.4, "centre_eV": -5.26, "lower_mark_eV": -6.7, "upper_mark_eV": -2.5}, "In 5p": {"electrons_per_atom": 2.8, "centre_eV": -1.48, "lower_mark_eV": -5.6, "upper_mark_eV": -0.4}, "Al 3p": {"electrons_per_atom": 2.8, "centre_eV": -1.5, "lower_mark_eV": -6.2, "upper_mark_eV": -0.3}}, "states_at_the_fermi_level_per_eV_per_atom": 0.6, "mean_states_per_eV_per_atom_in_ranges_from_the_fermi_level": {"−1.5 to 0 eV": 0.8, "−0.3 to 0 eV": 0.57, "0 to 0.3 eV": 0.69, "0 to 1.5 eV": 0.83}, "shares_at_the_fermi_level_percent": {"Ba 5d": 45, "In 5p": 28, "Al 3p": 18, "In 5s": 1, "the rest": 8}, "states_at_the_fermi_level_per_eV_per_atom_of_its_element": {"Ba 5d": 0.53, "In 5s": 0.021, "In 5p": 0.51, "Al 3p": 0.63}}, "structure": {"cell": {"a": 8.451, "b": 11.029, "c": 10.223, "beta": 98.45}, "sites": [["Ba", "4e", 0.148, 0.1311, 0.4733], ["Ba", "4e", 0.2488, 0.6898, 0.7575], ["Ba", "4e", 0.3251, 0.0594, 0.8598], ["In", "4e", 0.0421, 0.0805, 0.1182], ["In", "4e", 0.4438, 0.6064, 0.0726], ["Al", "4e", 0.3609, 0.1522, 0.1908]], "relaxed_in": "r²SCAN", "starting_structure": "a calculated one from the Alexandria database"}, "ground_state": {"method": "r²SCAN", "program": "our DFT code", "energy_above_hull_meV_per_atom": 100, "magnetic_order": "none"}, "notes_on_the_results": {"notes": ["Within 1.5 eV of the Fermi level the density of states, per eV and atom and averaged over about 0.1 eV, is highest (1.09) at −0.85 eV. Within 1.5 eV of the Fermi level it is lowest (0.56) at −0.05 eV.", "The remaining notes are on the crystal's structure and ground state.", "The crystal's relaxation moved far from the starting structure.", "Started from a learned potential's guess instead, DFT relaxes the crystal into another form, with space group P2_1/c and 40.17 Å³ per atom, which is 16 meV per atom lower, and which the energy above the hull doesn't count."]}, "run_times": {"this_property": ["Our DFT code, r²SCAN single point with density of states, 2 runs (24 atoms, 80 k-points, 336-point k-mesh for the density of states): 5.0 to 7.0 min each on 16 vCPUs (Intel Xeon).", "Of these, the runs added for the analysis of the shells (methods run: r²SCAN) used 80 vCPU-minutes.", "Of these, the runs added for the analysis of the Fermi level (methods run: r²SCAN) used 1.9 vCPU-hours.", "A calculation may also rest on runs that weren't added for it."]}}